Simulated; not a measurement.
{"formula": "LiCoO2", "space_group": "R-3m", "property": "a first look at the phonon spectrum and its stability", "method": {"name": "harmonic phonons in a learned potential, starting from the crystal as relaxed in r²SCAN+U (U = 2.3 eV on Co)", "program": "the learned potential PET-MAD", "settings": {"potential": "PET-MAD"}, "run_in": "PET-MAD", "by_quantity": ["standard entropy: PET-MAD, harmonic, on a structure that the potential relaxed and DFT didn't, at 298 K", "heat capacity: PET-MAD, harmonic, at constant volume, on a structure that the potential relaxed and DFT didn't, at 298 K", "highest phonon at Γ without LO–TO splitting: PET-MAD, harmonic, on a structure that the potential relaxed and DFT didn't"], "in_general": "The potential, and not DFT, relaxes the crystal. Force constants come from moving each atom in a supercell. A potential has no electric fields or spins, so the LO–TO splitting is missing. In PET-MAD, 14 of 217 non-magnetic crystals known at room temperature have imaginary modes, and nine in ten of the stable ones' entropies lie within 8% of measured ones (CRC Handbook; Robie and Hemingway, 1995). The potential gives the forces, and no DFT is run. Our own scripts relax the crystal, and find the force constants and frequencies at the calculated wavevectors. phonopy interpolates, and the scripts sum over its modes."}, "notes": ["Harmonic phonons in the learned potential PET-MAD, which learned r²SCAN, from moving each atom in a supercell at least 11 Å across. The potential itself relaxed the crystal, to 7.99 Å³ per atom, and every value here is for that structure, which DFT didn't relax. The potential has no electric fields, so a polar insulator's LO–TO splitting is missing, and the top of its spectrum may be too low.", "Dispersion: every mode's frequency in cm⁻¹ along three lines from Γ, in the reciprocal axes of the conventional cell, up to the wave that doubles the primitive cell. A point with * is interpolated."], "structure": {"cell": {"a": 2.807, "c": 14.002}, "sites": [["Li", "3a", 0, 0, 0], ["Co", "3b", 0, 0, 0.5], ["O", "6c", 0, 0, 0.2398]], "relaxed_in": "r²SCAN+U (U = 2.3 eV on Co)", "starting_structure": "a measured one from the Crystallography Open Database"}, "values": {"has_no_imaginary_phonon_by_a_learned_potential": true, "lowest_optical_phonon_at_Γ_(negative_if_imaginary)_by_a_learned_potential_in_cm⁻¹": 230, "highest_phonon_at_Γ_without_the_LO_shift_by_a_learned_potential_in_cm⁻¹": 602, "lowest_phonon_among_the_waves_that_double_the_cell_(negative_if_imaginary)_by_a_learned_potential_in_cm⁻¹": 83, "most_imaginary_phonon_(negative_or_0_if_there_is_none)_by_a_learned_potential_in_cm⁻¹": 0, "top_of_the_phonon_spectrum_by_a_learned_potential_in_cm⁻¹": 659, "mean_phonon_frequency_by_a_learned_potential_in_cm⁻¹": 418, "ratio_of_the_lowest_phonon_gap's_upper_edge_to_its_lower_(1_if_there_is_no_gap)_by_a_learned_potential": 1.05, "zero-point_energy_by_a_learned_potential_in_meV_per_atom": 77.7, "vibrational_entropy_at_298_K_by_a_learned_potential_in_J/(K·mol_of_atoms)": 13.3, "harmonic_heat_capacity_at_298_K_by_a_learned_potential_in_J/(K·mol_of_atoms)": 17.8}, "notes_on_the_results": {"notes": ["Stability: no mode is imaginary at the wavevectors that were calculated, and the interpolation finds none between them, though it can miss a weak instability to a uniform strain.", "At Γ the optical modes are at 230 (×2), 387, 494 (×2), 538 (×2), 571 and 602 cm⁻¹. The whole spectrum's top is 659 cm⁻¹.", "On the zone's boundary, where a wave doubles the cell, the lowest mode at each point is 83 cm⁻¹ at q = (0, 0, 3/2), 250 cm⁻¹ at q = (0, 1/2, 1) and 267 cm⁻¹ at q = (1/2, 0, 1/2). The softest has 67% of its kinetic energy on Co and 33% on O, and moves the atoms mostly perpendicular to c. Here q is in the reciprocal axes of the conventional cell.", "Branches, with each element's share of their kinetic energy: 6 from 0 to 447 cm⁻¹ (48% Li, 36% Co, 16% O); 6 from 468 to 659 cm⁻¹ (84% O, 14% Co). The gap between them is 21 cm⁻¹ wide, and the frequency of its upper edge is 1.05 times that of its lower edge.", "The mean frequency is 418 cm⁻¹. By element it is 339 for Li, 343 for Co and 495 for O. At 298 K the root-mean-square displacement along one axis, averaged over all directions, is 0.112 Å for Li, 0.051 Å for Co and 0.064 Å for O.", "The zero-point energy is 77.7 meV per atom, and the vibrational free energy, with it, is 62 meV per atom at 298 K, −4 at 600 K and −146 at 1000 K. At 298 K the entropy is 13.3 and the heat capacity at constant volume 17.8 J/(K·mol of atoms), which is 71% of 3R. These leave out anharmonicity, thermal expansion and any part of the electrons or spins.", "Along (ζ, 0, 0), ζ = 0: 0 (×3), 230 (×2), 387, 494 (×2), 538 (×2), 571, 602; ζ = 3/8*: 235, 244, 266, 363, 382, 397, 488, 504, 512, 530, 563, 632; ζ = 3/4: 164, 188, 245, 275, 339, 384, 495, 495, 529, 529, 587, 629; ζ = 9/8*: 106, 131, 166, 224, 267, 417, 492, 497, 535, 544, 597, 623; ζ = 3/2: 250, 268, 288, 340, 401, 442, 470, 484, 518, 528, 569, 594.", "Along (ζ, ζ, 0), ζ = 0: as above; ζ = 1/6*: 169, 215, 274, 305, 351, 372, 493, 519, 530, 533, 575, 636; ζ = 1/4: 240, 305, 328, 364, 375, 393, 482, 493, 531, 533, 552, 598; ζ = 1/3*: 259, 348, 353, 363, 386, 390, 468, 494, 498, 544, 557, 590; ζ = 1/2: 250, 268, 288, 340, 401, 442, 470, 484, 518, 528, 569, 594.", "Along (0, 0, ζ), ζ = 0: as above; ζ = 3/8*: 30 (×2), 62, 229 (×2), 401, 493 (×2), 539 (×2), 562, 614; ζ = 3/4*: 57 (×2), 114, 224 (×2), 427, 492 (×2), 540 (×2), 558, 631; ζ = 9/8*: 76 (×2), 149, 219 (×2), 443, 492 (×2), 541 (×2), 570, 638; ζ = 3/2: 83 (×2), 161, 216 (×2), 447, 491 (×2), 542 (×2), 580, 639."]}, "run_times": {"this_calculation": ["The learned potential PET-MAD, relaxation, and finite-displacement phonons in a supercell (128 atoms, 24 displacements): 21 s on 4 vCPUs (AMD EPYC).", "phonopy, phonon spectrum and thermal properties from given force constants (4 atoms): 2 s on 4 vCPUs (AMD EPYC).", "phonopy, phonon dispersion from given force constants (4 atoms): 1 s on 4 vCPUs (AMD EPYC).", "Together these used 96 vCPU-seconds."]}}